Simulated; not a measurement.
{"material": "amorphous Al₄₉Si₂₈B₂₃ oxynitride with 25% N", "family": "silicate glasses and oxynitrides", "design": {"base": "Al", "second": "B", "second_percent": 23, "third": "Si", "third_percent": 28, "fourth": null, "fourth_percent": 0, "nitrogen": 25}, "nominal_atomic_percent": {"Al": 19.94, "B": 9.36, "N": 14.83, "O": 44.48, "Si": 11.39}, "method": "One cell of this glass, which learned potentials quenched from the melt and DFT then relaxed. One cell's values scatter about the glass's. Springs kept the hot anions from pairing. So fast a quench leaves more disorder than a real glass has, and the composition may really crystallise or unmix. VASP then calculated the cells in r²SCAN+rVV10 at one k-point, without spin. A cell counts as relaxed if no force is over 0.15 eV/Å. A learned potential proposes how the ions follow a strain or a field, and directions in which it slides are pinned. That can leave one cell's modulus a fifth too high. The moduli are Voigt's averages, an upper bound. Neighbours are counted within 1.32 times the cation's usual distance to its three nearest anions, and their means are over the cations. The mean bond length averages each kind of bond's median. The formation energy is from the elements' crystals and molecules, whose runs had their own cutoff and k-meshes, with no correction. The electrons' responses are plain r²SCAN's. The spectrum is of independent electrons on a finer mesh, with the empty bands raised by HSE06's shift. Tauc's line is fitted where α is 30,000 to 200,000 per cm, and no gap is given where it ends well below the cells' lowest transitions. The index is at 633 nm, from ε∞ in a finite field, with that spectrum's dispersion.", "check_against_measurements": {"summary": "Against measurements on dense films and bulk glasses of oxides and oxynitrides, this method's mean error, and its root-mean-square error in a change, were: density 1% low and 5% (45 cases); Young's modulus 18% low and 21% (29 cases); index 1% high and 3% (34 cases); dielectric constant κ 3% low and 37% (76 cases); Tauc gap 13% low and 23% (31 cases, and 1 with no value). Over amorphous materials of all sorts, they were 1% high and 2% for 50 bond lengths, and 1% high and 13% for 53 coordination numbers. No formation energy or thermal conductivity was compared.", "properties": {"density": {"bar": "met", "least_change_taken_as_resolved": "12%"}, "Young's modulus": {"bar": "missed, with an error in a change of 21% (23% among films), against a bar of 11% and 64% for predicting no change", "least_change_taken_as_resolved": "26%"}, "refractive index": {"bar": "missed, with an error in a change of 4.1% among films, against a bar of 3.5% and 19% for predicting no change", "least_change_taken_as_resolved": "7%"}, "dielectric constant κ": {"bar": "missed, with an error in a change of 37% (45% among films), against a bar of 15% and 90% for predicting no change", "least_change_taken_as_resolved": "57%"}, "Tauc gap": {"bar": "missed, with an error in a change of 23%, against a bar of 9% and 39% for predicting no change", "least_change_taken_as_resolved": "26%"}, "mean bond length": {"bar": "missed, with an error in a change of 2.7% among films, against a bar of 2% and 22% for predicting no change", "least_change_taken_as_resolved": "4%"}, "mean coordination number": {"bar": "missed, with an error in a change of 13% (15% among films), against a bar of 10% and 69% for predicting no change", "least_change_taken_as_resolved": "17%"}}}, "caution": "Some of these results are doubtful; see the notes after them.", "atoms_in_the_cell": {"Al": 21, "B": 10, "N": 15, "O": 46, "Si": 11}, "density_g_per_cm3": 2.763, "youngs_modulus_gpa": 122.853, "mean_coordination": 3.857, "mean_bond_length_angstrom": 1.697, "formation_energy_ev_per_atom": -2.481, "static_dielectric_constant": 7.222, "refractive_index": 1.703, "tauc_gap_ev": 5.584, "bulk_modulus_gpa": 101.987, "shear_modulus_gpa": 47.279, "electronic_dielectric_constant": 2.848, "hse06_gap_between_levels_at_gamma_ev": 4.663, "failures": [], "structure_from_the_learned_potential": {"cubic_cell_side_angstrom": 10.522, "positions_angstrom": {"Al": [[6.681, 4.693, 3.466], [4.157, 9.468, 9.32], [5.952, 3.522, 0.48], [8.311, 10.229, 2.232], [5.69, 6.076, 5.837], [9.888, 4.183, 3.589], [8.326, 2.434, 1.674], [2.192, 0.444, 5.192], [1.223, 8.955, 9.002], [5.738, 7.841, 3.029], [4.352, 3.457, 7.974], [3.015, 1.766, 2.611], [0.841, 3.36, 8.286], [2.449, 5.575, 7.199], [8.601, 2.703, 9.134], [10.308, 5.006, 0.095], [0.424, 1.075, 2.464], [8.675, 5.913, 5.709], [2.998, 8.109, 1.207], [4.488, 8.707, 5.885], [9.606, 0.35, 5.09]], "B": [[1.484, 3.635, 2.193], [2.155, 0.915, 9.07], [9.812, 3.047, 5.852], [1.448, 2.542, 0.28], [10.5, 6.823, 7.448], [2.526, 3.308, 6.143], [3.844, 7.221, 7.76], [6.631, 4.2, 7.563], [7.881, 7.628, 7.483], [4.239, 1.751, 9.752]], "N": [[2.839, 3.59, 2.768], [0.838, 8.042, 7.44], [7.809, 8.874, 8.36], [9.585, 1.163, 1.174], [2.569, 3.753, 7.542], [1.407, 7.883, 1.99], [9.07, 6.802, 7.261], [4.762, 2.951, 9.778], [8.935, 0.868, 8.884], [3.554, 0.655, 9.509], [6.998, 6.401, 2.542], [1.101, 3.852, 0.816], [1.415, 2.07, 9.475], [5.476, 4.76, 7.278], [0.045, 9.335, 10.373]], "O": [[1.864, 1.559, 1.259], [5.932, 3.271, 2.353], [4.498, 8.209, 1.941], [1.0, 7.584, 4.762], [0.637, 10.201, 5.618], [0.463, 2.93, 2.99], [10.406, 2.752, 6.989], [8.639, 10.072, 6.211], [1.924, 0.647, 3.471], [4.32, 8.526, 7.792], [8.028, 9.841, 0.431], [7.264, 1.149, 2.496], [8.928, 7.073, 4.415], [6.736, 7.217, 6.855], [6.033, 5.204, 0.369], [2.781, 9.284, 5.641], [2.609, 4.479, 5.342], [0.325, 5.566, 3.086], [9.419, 2.086, 4.985], [8.315, 3.758, 2.919], [6.162, 1.966, 4.768], [4.669, 2.096, 6.951], [4.581, 1.074, 2.733], [7.161, 5.213, 5.122], [3.243, 6.418, 8.617], [2.828, 6.235, 3.469], [4.95, 4.935, 4.19], [9.314, 7.926, 1.889], [5.672, 9.405, 10.073], [7.673, 3.561, 7.885], [3.807, 6.758, 6.416], [0.704, 5.637, 7.432], [9.684, 4.391, 5.346], [1.697, 10.462, 8.255], [6.817, 0.872, 7.316], [8.709, 5.248, 0.768], [9.94, 3.891, 9.28], [2.776, 8.632, 10.072], [5.087, 10.312, 5.635], [5.347, 7.644, 4.72], [7.318, 8.884, 3.028], [7.338, 7.366, 10.485], [7.55, 2.808, 0.126], [0.254, 6.686, 10.39], [2.39, 2.085, 5.635], [9.693, 10.48, 3.374]], "Si": [[1.232, 8.674, 5.938], [1.315, 6.838, 3.336], [0.094, 7.95, 0.873], [5.696, 1.166, 6.18], [9.454, 0.119, 10.329], [7.313, 6.029, 0.836], [5.922, 1.795, 3.181], [3.365, 4.759, 3.862], [8.274, 7.489, 3.054], [7.146, 8.838, 9.917], [8.099, 10.435, 7.677]]}}, "structure_relaxed_by_dft": {"cubic_cell_side_angstrom": 10.507, "positions_angstrom": {"Al": [[6.674, 4.684, 3.478], [4.152, 9.452, 9.299], [5.935, 3.526, 0.481], [8.307, 10.222, 2.224], [5.681, 6.072, 5.834], [9.874, 4.181, 3.582], [8.316, 2.446, 1.667], [2.205, 0.426, 5.186], [1.22, 8.949, 8.985], [5.73, 7.844, 3.023], [4.356, 3.465, 7.977], [3.01, 1.75, 2.608], [0.836, 3.39, 8.267], [2.462, 5.549, 7.145], [8.588, 2.705, 9.111], [10.289, 4.999, 0.105], [0.425, 1.07, 2.46], [8.666, 5.896, 5.713], [2.987, 8.129, 1.207], [4.487, 8.688, 5.876], [9.593, 0.333, 5.081]], "B": [[1.475, 3.64, 2.2], [2.137, 0.923, 9.045], [9.79, 3.035, 5.846], [1.447, 2.55, 0.269], [10.486, 6.794, 7.452], [2.535, 3.285, 6.146], [3.842, 7.2, 7.753], [6.637, 4.207, 7.54], [7.871, 7.619, 7.481], [4.224, 1.744, 9.733]], "N": [[2.829, 3.587, 2.77], [0.834, 8.015, 7.437], [7.812, 8.865, 8.356], [9.566, 1.166, 1.174], [2.576, 3.733, 7.539], [1.402, 7.885, 1.991], [9.053, 6.767, 7.279], [4.743, 2.948, 9.769], [8.918, 0.872, 8.867], [3.537, 0.647, 9.481], [6.984, 6.397, 2.543], [1.094, 3.854, 0.822], [1.415, 2.086, 9.452], [5.476, 4.77, 7.283], [0.045, 9.326, 10.356]], "O": [[1.856, 1.566, 1.26], [5.924, 3.279, 2.348], [4.491, 8.206, 1.932], [0.985, 7.558, 4.76], [0.641, 10.18, 5.609], [0.452, 2.918, 2.992], [10.398, 2.747, 6.98], [8.632, 10.026, 6.197], [1.923, 0.626, 3.465], [4.308, 8.513, 7.776], [8.017, 9.834, 0.435], [7.26, 1.155, 2.489], [8.915, 7.057, 4.417], [6.725, 7.221, 6.842], [6.015, 5.207, 0.363], [2.776, 9.247, 5.636], [2.609, 4.481, 5.349], [0.336, 5.551, 3.065], [9.385, 2.066, 4.989], [8.295, 3.755, 2.928], [6.156, 1.975, 4.757], [4.678, 2.115, 6.943], [4.582, 1.07, 2.717], [7.154, 5.199, 5.128], [3.226, 6.39, 8.593], [2.831, 6.233, 3.467], [4.947, 4.919, 4.198], [9.3, 7.931, 1.894], [5.662, 9.391, 10.059], [7.673, 3.545, 7.846], [3.818, 6.737, 6.399], [0.714, 5.606, 7.416], [9.673, 4.383, 5.337], [1.672, 10.458, 8.225], [6.816, 0.865, 7.283], [8.694, 5.239, 0.783], [9.919, 3.895, 9.27], [2.764, 8.619, 10.049], [5.048, 10.313, 5.617], [5.35, 7.636, 4.711], [7.306, 8.883, 3.029], [7.337, 7.358, 10.472], [7.532, 2.808, 0.117], [0.246, 6.677, 10.377], [2.406, 2.07, 5.616], [9.687, 10.458, 3.366]], "Si": [[1.222, 8.649, 5.934], [1.317, 6.831, 3.329], [0.09, 7.944, 0.871], [5.686, 1.172, 6.164], [9.446, 0.128, 10.311], [7.297, 6.025, 0.84], [5.92, 1.801, 3.168], [3.36, 4.752, 3.861], [8.263, 7.485, 3.056], [7.14, 8.83, 9.907], [8.097, 10.418, 7.663]]}}, "notes_on_the_results": {"known_limit": "Over the 6 cells of amorphous Al₄₉Si₂₈B₂₃ oxynitride with 25% N, 7 of the 57 B atoms have only two neighbours. The learned potential's fast quench often leaves such atoms, so boron's coordination here, and the properties that depend on it, needn't be a real glass's."}, "run_times": ["melt and quench on the learned potential PET-MAD-S 1.6 (with VASP's single points, to correct its pressure), 6 runs (98 to 103 atoms): 5,478 to 7,716 s each on 4 vCPUs (AMD EPYC).", "r²SCAN+rVV10 relaxation in VASP, 6 runs (98 to 103 atoms): 173 to 386 s each on 16 vCPUs (AMD EPYC, Intel Xeon).", "r²SCAN response to a field in VASP, 4 runs (98 to 103 atoms): 340 to 1,233 s each on 16 vCPUs (AMD EPYC, Intel Xeon).", "r²SCAN+rVV10 force constants in VASP, 4 runs (98 to 103 atoms): 364 to 541 s each on 16 vCPUs (AMD EPYC, Intel Xeon).", "r²SCAN+rVV10 elastic constants in VASP, 6 runs (98 to 103 atoms): 529 to 947 s each on 16 vCPUs (AMD EPYC, Intel Xeon).", "HSE06 levels in VASP, 4 runs (98 to 103 atoms): 75 to 105 s each on 16 vCPUs (AMD EPYC, Intel Xeon).", "r²SCAN optical spectrum in VASP, 4 runs (98 to 103 atoms): 328 to 623 s each on 16 vCPUs (AMD EPYC, Intel Xeon)."]}